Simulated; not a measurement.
{"formula": "Cu2Sb", "space_group": "P4/nmm", "property": "relaxed structure and ground state", "method": {"name": "SCAN", "program": "VASP 6.6.1", "in_general": "The crystal is relaxed with density functional theory in VASP, a plane-wave PAW code, using SCAN, a meta-GGA functional, with spin. DFT starts from a learned potential's guess (PET-MAD or PET-OMat) where that lies near the starting structure, and from the starting structure too where the guess goes far. A few collinear magnetic orders are tried wherever a moment survives, and the relaxation keeps the starting symmetry unless such an order lowers it. All this is at 0 K, for perfectly ordered crystals, without zero-point energy, spin–orbit coupling, a Hubbard U or long-range dispersion forces. VASP gives the energies, forces and stresses, and our own optimiser moves the atoms and the cell, with the stress corrected for the finite cutoff."}, "structure": {"origin_choice": 2, "cell": {"a": 3.969, "c": 6.045}, "sites": [["Cu", "2a", 0.75, 0.25, 0], ["Cu", "2c", 0.25, 0.25, 0.2674], ["Sb", "2c", 0.25, 0.25, 0.7013]], "relaxed_in": "SCAN", "starting_structure": "a measured one from the Crystallography Open Database", "before_relaxation": {"space_group": "P4/nmm", "origin_choice": 2, "cell": {"a": 4.001, "c": 6.104}, "sites": [["Cu", "2a", 0.75, 0.25, 0], ["Cu", "2c", 0.25, 0.25, 0.27], ["Sb", "2c", 0.25, 0.25, 0.7]]}}, "values": {"volume_Å3_per_atom": 15.87, "density_g_per_cm3": 8.68, "formation_energy_eV_per_atom": 0.0, "band_gap_eV": 0.0, "magnetic_order": "none"}, "measured": ["Measured at an unlisted temperature: a = 4.001 Å and c = 6.104 Å (Zeitschrift für Kristallographie 171, 23, 1985; COD 9008317). The relaxed volume is 2.5% smaller. In the measured cell, the relaxed fractional coordinates put every atom within 0.02 Å of its measured place."], "notes_on_the_results": {"notes": ["Relaxed Cu₂Sb: space group P4/nmm, 6 atoms in the primitive cell, 15.87 Å³ per atom, 8.68 g/cm³", "Neighbours: Cu1 has 8 Cu (4 at 2.56 and 4 at 2.81 Å) and 4 Sb at 2.68 Å [cuboctahedron]. Cu2 has 4 Cu at 2.56 Å and 5 Sb (1 at 2.62 and 4 at 2.81 Å). Sb has 9 Cu (1 at 2.62, 4 at 2.68 and 4 at 2.81 Å). The shortest Sb–Sb distance is 3.71 Å.", "Formation energy: 0.000 eV per atom, from fcc Cu (space group Fm-3m) and rhombohedral Sb (space group R-3m).", "Magnetism: no moments. No lower state came from starting with parallel spins.", "Band gap (SCAN): none, so it is a metal. The density of states at the Fermi level, averaged over about 0.1 eV, is 0.27 per eV per atom."]}, "run_times": {"this_calculation": ["VASP, SCAN single point, 4 runs (6 atoms): from 2.2 min (75 k-points, spin-polarised, light settings) to 5.1 min (256 k-points, spin-polarised, light settings) on 4 vCPUs (Intel Xeon), summing to 15 min.", "The learned potential PET-OMat, finite-difference Hessian to precondition DFT's relaxation, 2 runs (6 atoms): 10 to 12 s each on 4 vCPUs (AMD EPYC).", "VASP, SCAN relaxation, 2 runs (6 atoms, 3 steps): 3.8 min (192 k-points) and 6.5 min (490 k-points) on 16 vCPUs (AMD EPYC).", "VASP, SCAN single point with band energies (6 atoms, 490 k-points, bands at 144 k-points): 3.0 min on 16 vCPUs (AMD EPYC).", "Together these used 4.6 vCPU-hours."]}}